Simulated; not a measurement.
{"formula": "Sc4FeGa", "space_group": "P-1", "property": "altermagnetism and spin splitting", "method": {"name": "r²SCAN", "program": "dft", "known_error": "Its classing of a given order agreed with a second analysis for all 137 antiferromagnets in our tests, so it is as sure as the calculated order and structure."}, "notes": ["The remaining notes are on the crystal's structure and ground state.", "r²SCAN puts the magnetic metals Cr, Fe and Co too low in energy beside many of their compounds, so one that has been made can seem unstable, most of all where that element is among its competing phases.", "r²SCAN can give a metal moments that are too large, or that the real one lacks, and can choose the wrong order."], "caution": "The crystal's structure or ground state is in some doubt; see the notes after the results.", "values": {"is_altermagnet": false, "largest_spin_moment_within_a_sphere_μB": 2.03}, "structure": {"cell": {"a": 5.54, "b": 6.993, "c": 7.609, "alpha": 112.09, "beta": 103.9, "gamma": 102.84}, "sites": [["Sc", "2i", 0.0438, 0.3665, 0.2345], ["Sc", "2i", 0.1972, 0.8553, 0.2644], ["Sc", "2i", 0.3351, 0.3519, 0.6467], ["Sc", "2i", 0.368, 0.1539, 0.973], ["Fe", "2i", 0.2513, 0.5015, 0.9997], ["Ga", "2i", 0.3475, 0.7708, 0.6115]], "relaxed_in": "r²SCAN", "starting_structure": "a calculated one from the Alexandria database"}, "ground_state": {"method": "r²SCAN", "program": "dft", "energy_above_hull_meV_per_atom": 88, "magnetic_order": "antiferromagnetic"}, "notes_on_the_results": {"notes": ["In the calculated order, spins are parallel out to 5.54 Å, and opposed in all of the Fe–Fe pairs at 6.90 Å and in all at 6.95 Å. The real crystal's pattern can be another.", "It isn't an altermagnet, since a translation takes one spin's atoms to the other's, which makes the two spins' bands the same at every k-point. None of the orders that were searched is one.", "The remaining notes are on the crystal's structure and ground state.", "The crystal's relaxation began in space group C2/c with 12 atoms in the primitive cell, and didn't keep that symmetry.", "Against the structure on which the magnetic orders were first compared, the lowest one's relaxation strains the crystal by up to 6.3% and shifts atoms by up to 0.25 Å."]}}